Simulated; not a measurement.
{"subject": "Diffusion of Hf along the coincidence interface of Cu(111) with Ru(0001)", "series": ["Solutes and the host's own atoms diffusing along the coincidence interface of Cu(111) with Ru(0001), in which the moving element changes", "Diffusion of Hf along interfaces of Cu (fcc), in which the liner or cap changes"], "method": "Plane-wave PAW r²SCAN, at a cutoff of 450 eV, with no spin–orbit coupling, zero-point energy, tunnelling or entropy. The periodic cell has 417 sites and one defect, 15.8 Å from its images. Its size is fixed, as are the atoms at its second interface, 14.7 Å away through the Cu and 8.7 Å on the other side. The perfect crystal's cell has 108 sites, and meshes that are about as dense. A learned potential proposed the defect's forms and the hops between them, some of several atoms at once, from 4.5 Å into the Cu, where heights are negative, to 1.0 Å beyond the interface. The guest wasn't tried on the sites of the Ru or inside that, where it may lie lower. An optimiser of ours then relaxed on r²SCAN's forces the forms that might be lowest, and the forms and saddles of the lowest routes, aiming at 0.03 eV/Å, on 2 k-points and with a Gaussian smearing of 0.25 eV. Those runs had no spin. It passed by those of the host's hops that the potential, corrected by the case's DFT results, put about 0.3 eV or more under their route's top. Hops in which atoms pass from site to site in a ring round the cell were left out. Each relaxed hop was traced from end to end, in steps that move no atom by more than about 1 Å, so a short one may have no points but its ends and its top. No frequencies were calculated. Each energy is a single point on 12 k-points, with a search for lower electronic states, extrapolated from a smearing of 0.15 eV. There the program solves a few k-points and interpolates to the rest, and the search's trials take a coarser mesh. The other methods are such single points on r²SCAN's deciding structures, on 12 k-points, scaled to their own volume of Cu: PBEsol (360 eV, lengths × 0.9964) and RPBE (360 eV, lengths × 1.0269). Lengths, charges and moments are r²SCAN's. A route is a chain of hops that carries Hf on without end, at least partly along the named direction, and its migration barrier is its highest point over that defect's lowest form. A guest and its vacancy or extra atom travel together, within about half the cell's width, so routes on which they part are left out. Each activation energy counts from the lowest state in its own cell, so where the interface binds the mover it can have a higher one than the crystal and still carry more. An activation energy adds the cost of forming that defect from the lowest state of Hf in the same cell, with the host's atoms taken from or given to the perfect crystal.", "known_errors": "In random cases without a gap, a second search, twice as hard and on another potential, changed the easiest direction's value by 0.03 eV on average (2% of the mean value), and by over 0.1 eV in 4 of 32, and the other direction's by 0.02 eV on average (1% of the mean value), and by over 0.1 eV in 3 of 32. In tests, mostly of metals' grain boundaries, a new search in a cell of about twice the area changed the easiest direction's value by 0.15 eV on average (8% of the mean value), and by over 0.1 eV in 7 of 12, and the other direction's by 0.13 eV on average (6% of the mean value), and by over 0.1 eV in 3 of 11. One ordered boundary or interface at 0 K isn't a real one, which is more disordered and has many routes.", "lab_check": "This sort missed its lab check, of activation energies along wires' interfaces. Differences between liners or caps were off by 0.39 eV, or 128% of their measured size. Real liners and caps are often amorphous, and ours are crystals.", "clean_interface": {"method": "r²SCAN", "surface_cells_of_wire_and_partner": [13, 12], "angle_between_their_shortest_lattice_vectors_deg": 16.1, "wire_strain_percent": 0, "partner_principal_strains_percent": [-2.7, -2.7], "wire_thickness_A": 14.7, "partner_thickness_A": 8.7, "wire_atoms_in_a_full_layer": 13, "wire_atoms_added_at_the_interface": 0, "wires_outer_layers": [{"atoms": 13, "spacing_from_the_partners_first_layer_A": 2.29}], "pairs_across_the_interface": {"Cu-Ru": {"shortest_A": 2.47, "within_3.34_A": {"pairs_per_nm2": 58.4, "mean_A": 2.85}}}, "work_of_separation_J_m2": 3.27, "work_of_parting_one_layer_within_the_wire_J_m2": 3.22, "found_by": "learned potentials' searches over translations and the number of the wire's atoms, with the lowest forms relaxed in r²SCAN. The orientation and termination were chosen, and the interface was kept sharp."}, "doubts": ["This cell has three times the area of our usual one for this interface, in which a defect can join its own image, so other movers' values in that one aren't strictly comparable."], "in_the_perfect_crystal": [{"defect": "Hf on a site", "searched": {"PET-MAD": {"starts": 5, "forms": 1}, "r²SCAN": {"forms": 1}}, "forms": [{"form": "A", "Hf": {"neighbours_A": {"Cu": [2.62, 2.62, 2.62, 2.62, 2.62, 2.62, 2.62, 2.62, 2.62, 2.62, 2.62, 2.62]}, "next_atom_beyond_those_A": 3.56, "Voronoi_volume_A3": 12.7, "from_the_nearest_Cu_site_A": 0.0, "Bader_charge_e": 1.55}, "over_the_lowest_form_eV": {"r²SCAN": 0.0}}], "lowest_form_over_the_lowest_state_of_Hf_here_eV": {"r²SCAN": 0.0, "PBEsol": 0.0, "RPBE": 0.0}}, {"defect": "Hf in place of Cu, with one Cu vacancy", "searched": {"PET-MAD": {"starts": 20, "forms": 6, "paths": 10}, "r²SCAN": {"forms": 2, "paths": 2, "further_tops_looked_at": 1}}, "forms": [{"form": "A", "Hf": {"neighbours_A": {"Cu": [2.57, 2.57, 2.57, 2.57, 2.62, 2.62, 2.71, 2.71, 2.71, 2.71, 2.78]}, "next_atom_beyond_those_A": 3.29, "Voronoi_volume_A3": 14.3, "from_the_nearest_Cu_site_A": 0.28, "Bader_charge_e": 1.59}, "emptiest_Cu_site_before_it_was_emptied": {"neighbours_A": {"Cu": [2.53, 2.53, 2.53, 2.53, 2.53, 2.53, 2.53, 2.53, 2.53, 2.53, 2.53, 2.53]}, "next_atom_beyond_those_A": 3.58, "Voronoi_volume_A3": 11.4}, "nearest_atom_to_that_site_now_A": 2.25, "Hf_to_that_A": 2.25, "over_the_lowest_form_eV": {"r²SCAN": 0.0}}, {"form": "B", "Hf": {"neighbours_A": {"Cu": [2.61, 2.62, 2.62, 2.62, 2.62, 2.62, 2.62, 2.63, 2.63, 2.63, 2.63, 2.63]}, "next_atom_beyond_those_A": 3.55, "Voronoi_volume_A3": 12.8, "from_the_nearest_Cu_site_A": 0.02, "Bader_charge_e": 1.55}, "emptiest_Cu_site_before_it_was_emptied": {"neighbours_A": {"Cu": [2.53, 2.53, 2.53, 2.53, 2.53, 2.53, 2.53, 2.53, 2.53, 2.53, 2.53, 2.53]}, "next_atom_beyond_those_A": 3.58, "Voronoi_volume_A3": 11.4}, "nearest_atom_to_that_site_now_A": 2.43, "Hf_to_that_A": 4.36, "over_the_lowest_form_eV": {"r²SCAN": 0.16}}], "lowest_form_over_the_lowest_state_of_Hf_here_eV": {"r²SCAN": 0.95, "PBEsol": 1.04, "RPBE": 0.87}, "main_hops": [{"hop": 1, "between_forms": ["A", "A"], "atoms_that_move_A": [["Hf", 1.96]], "Hf_at_the_top": {"neighbours_A": {"Cu": [2.48, 2.49, 2.49, 2.49, 2.79, 2.79, 2.79, 2.79]}, "next_atom_beyond_those_A": 3.27, "Voronoi_volume_A3": 15.6, "Bader_charge_e": 1.63}, "top_over_its_two_ends_eV": {"r²SCAN": [0.41, 0.41]}, "top_over_the_lowest_form_eV": {"r²SCAN": 0.41}}, {"hop": 2, "between_forms": ["A", "B"], "atoms_that_move_A": [["Cu", 2.41]], "Cu_at_the_top": {"neighbours_A": {"Cu": [2.33, 2.34, 2.34, 2.35]}, "next_atom_beyond_those_A": 2.68, "Voronoi_volume_A3": 14.4, "Bader_charge_e": 0.01}, "top_over_its_two_ends_eV": {"r²SCAN": [0.69, 0.53]}, "top_over_the_lowest_form_eV": {"r²SCAN": 0.69}}], "lowest_route_in_any_direction": {"hops_in_a_repeat": 7, "repeat_A": 2.53, "highest_hop": 2, "migration_barrier_eV": {"r²SCAN": 0.69, "PBEsol": 0.7, "RPBE": 0.58}}}, {"defect": "Hf as an interstitial, or on a site beside an interstitial Cu atom", "not_calculated": "The learned potential put this defect's forms, and any routes that it found, over 1 eV above another's."}], "at_the_interface": [{"defect": "Hf on a site", "searched": {"PET-MAD": {"starts": 26, "forms": 10}, "r²SCAN": {"forms": 4}}, "forms": [{"form": "A", "Hf": {"height_A": -1.05, "neighbours_A": {"Ru": [2.43], "Cu": [2.63, 2.64, 2.65, 2.67, 2.68, 2.69, 2.69, 2.71, 2.72]}, "next_atom_beyond_those_A": 3.1, "Voronoi_volume_A3": 14.0, "from_the_nearest_Cu_site_A": 0.21, "Bader_charge_e": 1.58}, "over_the_lowest_form_eV": {"r²SCAN": 0.0}}, {"form": "B", "Hf": {"height_A": -1.02, "neighbours_A": {"Ru": [2.57, 2.73, 2.8], "Cu": [2.57, 2.66, 2.67, 2.68, 2.69, 2.69, 2.71, 2.71, 2.73]}, "next_atom_beyond_those_A": 3.49, "Voronoi_volume_A3": 13.7, "from_the_nearest_Cu_site_A": 0.1, "Bader_charge_e": 1.57}, "over_the_lowest_form_eV": {"r²SCAN": 0.02}}], "lowest_form_over_the_lowest_state_of_Hf_here_eV": {"r²SCAN": 0.0, "PBEsol": 0.0, "RPBE": 0.0}}, {"defect": "Hf in place of Cu, with one Cu vacancy", "searched": {"PET-MAD": {"starts": 280, "forms": 234, "paths": 246}, "r²SCAN": {"forms": 14, "paths": 12, "further_tops_looked_at": 3}}, "forms": [{"form": "A", "Hf": {"height_A": -1.04, "neighbours_A": {"Cu": [2.54, 2.57, 2.61, 2.77, 2.94, 2.96, 3.08, 3.13], "Ru": [2.55, 2.65, 2.84]}, "next_atom_beyond_those_A": 3.25, "Voronoi_volume_A3": 15.9, "from_the_nearest_Cu_site_A": 0.74, "Bader_charge_e": 1.6}, "emptiest_Cu_site_before_it_was_emptied": {"height_A": -1.15, "neighbours_A": {"Cu": [2.44, 2.46, 2.47, 2.48, 2.52, 2.6, 2.6, 2.61, 2.63], "Ru": [2.51, 2.84, 3.04]}, "next_atom_beyond_those_A": 3.45, "Voronoi_volume_A3": 12.2}, "nearest_atom_to_that_site_now_A": 1.75, "Hf_to_that_A": 1.75, "over_the_lowest_form_eV": {"r²SCAN": 0.0}}, {"form": "B", "Hf": {"height_A": -1.05, "neighbours_A": {"Ru": [2.51, 2.65, 3.02], "Cu": [2.54, 2.58, 2.63, 2.73, 2.94, 2.97, 3.04, 3.07]}, "next_atom_beyond_those_A": 3.18, "Voronoi_volume_A3": 15.8, "from_the_nearest_Cu_site_A": 0.75, "Bader_charge_e": 1.6}, "emptiest_Cu_site_before_it_was_emptied": {"height_A": -1.24, "neighbours_A": {"Cu": [2.44, 2.46, 2.49, 2.51, 2.51, 2.51, 2.53, 2.59, 2.6], "Ru": [2.47]}, "next_atom_beyond_those_A": 3.17, "Voronoi_volume_A3": 12.2}, "nearest_atom_to_that_site_now_A": 1.81, "Hf_to_that_A": 1.81, "over_the_lowest_form_eV": {"r²SCAN": 0.04}}, {"form": "C", "Hf": {"height_A": -1.04, "neighbours_A": {"Ru": [2.5, 2.76], "Cu": [2.6, 2.62, 2.65, 2.66, 2.69, 2.76, 2.8, 2.82]}, "next_atom_beyond_those_A": 3.12, "Voronoi_volume_A3": 15.3, "from_the_nearest_Cu_site_A": 0.42, "Bader_charge_e": 1.6}, "emptiest_Cu_site_before_it_was_emptied": {"height_A": -1.12, "neighbours_A": {"Cu": [2.41, 2.44, 2.5, 2.53, 2.55, 2.57, 2.59, 2.6, 2.63], "Ru": [2.56, 2.68]}, "next_atom_beyond_those_A": 3.18, "Voronoi_volume_A3": 12.2}, "nearest_atom_to_that_site_now_A": 2.17, "Hf_to_that_A": 2.17, "over_the_lowest_form_eV": {"r²SCAN": 0.42}}, {"form": "D", "Hf": {"height_A": -1.02, "neighbours_A": {"Ru": [2.57, 2.7, 2.81], "Cu": [2.6, 2.64, 2.64, 2.67, 2.67, 2.7, 2.78, 2.83]}, "next_atom_beyond_those_A": 3.39, "Voronoi_volume_A3": 15.0, "from_the_nearest_Cu_site_A": 0.25, "Bader_charge_e": 1.58}, "emptiest_Cu_site_before_it_was_emptied": {"height_A": -1.1, "neighbours_A": {"Cu": [2.41, 2.49, 2.53, 2.54, 2.57, 2.57, 2.57, 2.58, 2.61], "Ru": [2.56, 2.76, 2.87]}, "next_atom_beyond_those_A": 3.53, "Voronoi_volume_A3": 12.2}, "nearest_atom_to_that_site_now_A": 2.09, "Hf_to_that_A": 2.44, "over_the_lowest_form_eV": {"r²SCAN": 0.49}}, {"form": "E", "Hf": {"height_A": -1.03, "neighbours_A": {"Cu": [2.51, 2.63, 2.63, 2.71, 2.72, 2.78, 2.81, 2.81], "Ru": [2.57, 2.67, 2.83]}, "next_atom_beyond_those_A": 3.36, "Voronoi_volume_A3": 15.0, "from_the_nearest_Cu_site_A": 0.31, "Bader_charge_e": 1.57}, "emptiest_Cu_site_before_it_was_emptied": {"height_A": -1.1, "neighbours_A": {"Cu": [2.41, 2.49, 2.53, 2.54, 2.57, 2.57, 2.57, 2.58, 2.61], "Ru": [2.56, 2.76, 2.87]}, "next_atom_beyond_those_A": 3.53, "Voronoi_volume_A3": 12.2}, "nearest_atom_to_that_site_now_A": 2.2, "Hf_to_that_A": 2.27, "over_the_lowest_form_eV": {"r²SCAN": 0.58}}], "lowest_form_over_the_lowest_state_of_Hf_here_eV": {"r²SCAN": 0.56, "PBEsol": 0.66, "RPBE": 0.59}, "main_hops": [{"hop": 1, "between_forms": ["C", "one that isn't listed"], "atoms_that_move_A": [["Cu", 2.11]], "Cu_at_the_top": {"height_A": -1.07, "neighbours_A": {"Cu": [2.34, 2.42, 2.42], "Ru": [2.47]}, "next_atom_beyond_those_A": 2.72, "Voronoi_volume_A3": 15.3, "Bader_charge_e": -0.01}, "top_over_the_lowest_form_eV": {"r²SCAN": 0.8}}, {"hop": 2, "between_forms": ["D", "E"], "atoms_that_move_A": [["Hf", 2.14]], "Hf_at_the_top": {"height_A": -1.05, "neighbours_A": {"Cu": [2.51, 2.55, 2.58, 2.72, 2.83, 2.86, 3.07], "Ru": [2.55, 2.73, 2.86]}, "next_atom_beyond_those_A": 3.21, "Voronoi_volume_A3": 15.5, "Bader_charge_e": 1.61}, "top_over_its_two_ends_eV": {"r²SCAN": [0.32, 0.23]}, "top_over_the_lowest_form_eV": {"r²SCAN": 0.81}}, {"hop": 3, "between_forms": ["one that isn't listed", "E"], "atoms_that_move_A": [["Cu", 1.95]], "Cu_at_the_top": {"height_A": -1.06, "neighbours_A": {"Cu": [2.36, 2.38, 2.45, 2.71, 2.73], "Ru": [2.57, 2.6], "Hf": [2.93]}, "next_atom_beyond_those_A": 2.99, "Voronoi_volume_A3": 14.8, "Bader_charge_e": -0.01}, "top_over_the_lowest_form_eV": {"r²SCAN": 0.84}}, {"hop": 4, "between_forms": ["C", "D"], "atoms_that_move_A": [["Cu", 2.17]], "Cu_at_the_top": {"height_A": -1.1, "neighbours_A": {"Cu": [2.3, 2.49, 2.61, 2.63, 2.7], "Hf": [2.56], "Ru": [2.59, 2.66]}, "next_atom_beyond_those_A": 3.12, "Voronoi_volume_A3": 15.0, "Bader_charge_e": -0.08}, "top_over_its_two_ends_eV": {"r²SCAN": [0.49, 0.42]}, "top_over_the_lowest_form_eV": {"r²SCAN": 0.91}}, {"hop": 5, "between_forms": ["one that isn't listed", "one that isn't listed"], "atoms_that_move_A": [["Cu", 2.74]], "Cu_at_the_top": {"height_A": -1.13, "neighbours_A": {"Cu": [2.3, 2.37, 2.37, 2.6, 2.83, 2.86], "Ru": [2.47, 2.89]}, "next_atom_beyond_those_A": 2.97, "Voronoi_volume_A3": 14.4, "Bader_charge_e": 0.07}, "top_over_the_lowest_form_eV": {"r²SCAN": 0.92}}], "lowest_route_along_[-101]": {"hops_in_a_repeat": 22, "repeat_A": {"[-101]": 6.32, "[1-21]": 6.57}, "highest_hop": 5, "migration_barrier_eV": {"r²SCAN": 0.92, "PBEsol": 0.94, "RPBE": 0.75}}, "lowest_route_along_[1-21]": {"hops_in_a_repeat": 22, "repeat_A": {"[-101]": 6.32, "[1-21]": 6.57}, "highest_hop": 5, "migration_barrier_eV": {"r²SCAN": 0.92, "PBEsol": 0.94, "RPBE": 0.75}}}, {"defect": "Hf as an interstitial, or on a site beside an interstitial Cu atom", "not_calculated": "The learned potential put this defect's forms, and any routes that it found, over 1 eV above another's."}], "result": {"in the perfect crystal": {"carried_in_r²SCAN_by": "Hf in place of Cu, with one Cu vacancy", "activation_energy_eV": {"r²SCAN": 1.65, "PBEsol": 1.75, "RPBE": 1.45}}, "along [-101]": {"carried_in_r²SCAN_by": "Hf in place of Cu, with one Cu vacancy", "activation_energy_eV": {"r²SCAN": 1.49, "PBEsol": 1.6, "RPBE": 1.34}}, "along [1-21]": {"carried_in_r²SCAN_by": "Hf in place of Cu, with one Cu vacancy", "activation_energy_eV": {"r²SCAN": 1.49, "PBEsol": 1.6, "RPBE": 1.34}}, "segregation_energy_eV_negative_if_bound": {"r²SCAN": -0.96, "PBEsol": -0.89, "RPBE": -0.97}, "easiest_top_over_the_lowest_state_in_the_perfect_crystal_eV": {"r²SCAN": 0.53, "PBEsol": 0.71, "RPBE": 0.37}, "easiest_direction_less_the_perfect_crystal_eV": {"r²SCAN": -0.16, "PBEsol": -0.15, "RPBE": -0.11}, "agreement": "The methods agree on the sign. In r²SCAN, PBEsol and RPBE the activation energy is lower along the interface. They span 0.05 eV, or 31% of the largest.", "with_the_segregation_energy_counted": {"about": "That difference plus the segregation energy is the change in the activation energy of the flux of Hf, while it's dilute and in equilibrium with the perfect crystal. A strongly bound one soon fills its sites, and then gains less.", "easiest_direction_less_the_perfect_crystal_eV": {"r²SCAN": -1.12, "PBEsol": -1.04, "RPBE": -1.08}, "agreement": "The methods agree on the sign. In r²SCAN, PBEsol and RPBE that flux has a lower activation energy along the interface. They span 0.08 eV, or 7% of the largest."}, "log10_rates": {"about": "The common logarithm of (kT/h) exp(−E/kT), per second, with that activation energy as E. The prefactor is assumed, and entropies and correlation are left out, so it may be off by a few powers of ten.", "at_100_C": {"easiest direction": {"r²SCAN": -7.2, "PBEsol": -8.7, "RPBE": -5.2, "spread": 3.5}, "perfect crystal": {"r²SCAN": -9.4, "PBEsol": -10.7, "RPBE": -6.7, "spread": 4.0}}, "at_400_C": {"easiest direction": {"r²SCAN": 2.0, "PBEsol": 1.2, "RPBE": 3.1, "spread": 1.9}, "perfect crystal": {"r²SCAN": 0.8, "PBEsol": 0.0, "RPBE": 2.3, "spread": 2.3}}}}, "structures": {"of": "Hf in place of Cu, with one Cu vacancy, at the interface, relaxed in r²SCAN", "cell_A": [[-3.7923, 15.3264, 0.0], [-11.3769, -10.9474, 0.0], [0.0, 0.0, 23.3596]], "interface_at_z_A": 11.68, "symbols": "Ru Ru Ru Ru Ru Ru Ru Ru Ru Ru Ru Ru Ru Ru Ru Ru Ru Ru Ru Ru Ru Ru Ru Ru Ru Ru Ru Ru Ru Ru Ru Ru Ru Ru Ru Ru Cu Cu Cu Cu Cu Cu Cu Cu Cu Cu Cu Cu Cu Cu Cu Cu Cu Cu Cu Cu Cu Cu Cu Cu Cu Cu Cu Cu Cu Cu Cu Cu Cu Cu Cu Cu Cu Cu Cu Ru Ru Ru Ru Ru Ru Ru Ru Ru Ru Ru Ru Ru Ru Ru Ru Ru Ru Ru Ru Ru Ru Ru Ru Ru Ru Ru Ru Ru Ru Ru Ru Ru Ru Ru Ru Ru Ru Ru Ru Ru Ru Ru Ru Ru Ru Ru Ru Ru Ru Ru Ru Ru Ru Ru Ru Ru Ru Ru Ru Ru Ru Ru Ru Ru Ru Ru Ru Ru Ru Ru Ru Ru Ru Ru Ru Ru Ru Ru Ru Ru Ru Ru Ru Ru Ru Ru Ru Ru Ru Ru Ru Ru Ru Ru Ru Ru Ru Ru Ru Ru Ru Ru Ru Ru Ru Ru Ru Cu Cu Cu Cu Cu Cu Cu Cu Cu Cu Cu Cu Cu Cu Cu Cu Cu Cu Cu Cu Cu Cu Cu Cu Cu Cu Cu Cu Cu Cu Cu Cu Cu Cu Cu Cu Cu Cu Cu Cu Cu Cu Cu Cu Cu Cu Cu Cu Cu Cu Cu Cu Cu Cu Cu Cu Cu Cu Cu Cu Cu Cu Cu Cu Cu Cu Cu Cu Cu Cu Cu Cu Cu Cu Cu Cu Cu Cu Cu Cu Cu Cu Cu Cu Cu Cu Cu Cu Cu Cu Cu Cu Cu Cu Cu Cu Cu Cu Cu Cu Cu Cu Cu Cu Cu Cu Cu Cu Cu Cu Cu Cu Cu Cu Cu Cu Cu Cu Cu Cu Cu Cu Cu Cu Cu Cu Cu Cu Cu Cu Cu Cu Cu Cu Cu Cu Cu Cu Cu Cu Cu Cu Cu Cu Cu Cu Cu Cu Cu Cu Cu Cu Cu Cu Cu Cu Cu Cu Cu Cu Cu Cu Cu Cu Cu Cu Cu Cu Cu Cu Cu Cu Cu Cu Cu Cu Cu Cu Cu Cu Cu Cu Cu Cu Cu Cu Cu Cu Cu Cu Cu Cu Cu Cu Cu Cu Cu Cu Cu Cu Cu Cu Cu Cu Cu Cu Cu Cu Cu Cu Cu Cu Cu Cu Cu Cu Cu Cu Cu Cu Cu Cu Cu Cu Cu Cu Cu Cu Cu Cu Cu Cu Hf", "lowest_form_A": [[-15.15, 4.38, 19.22], [-3.14, 3.22, 19.2], [-2.56, 0.69, 19.21], [-8.22, 4.76, 19.21], [-5.67, 4.04, 19.2], [-5.11, 1.44, 19.2], [-10.78, 5.44, 19.21], [-7.6, 2.21, 19.21], [-6.98, -0.37, 19.22], [-12.61, 3.62, 19.21], [-10.09, 2.89, 19.21], [-9.49, 0.32, 19.22], [-6.3, 6.56, 19.22], [5.71, 5.42, 19.2], [6.29, 2.88, 19.21], [0.62, 6.95, 19.21], [3.18, 6.23, 19.2], [3.74, 3.63, 19.2], [-1.93, 7.63, 19.21], [1.25, 4.4, 19.21], [1.86, 1.82, 19.22], [-3.76, 5.81, 19.21], [-1.25, 5.08, 19.21], [-0.64, 2.51, 19.22], [-12.62, 13.13, 19.22], [-0.62, 11.98, 19.2], [-0.04, 9.44, 19.21], [-5.7, 13.52, 19.21], [-3.14, 12.8, 19.2], [-2.58, 10.2, 19.2], [-8.25, 14.2, 19.21], [-5.07, 10.97, 19.21], [-4.46, 8.39, 19.22], [-10.09, 12.38, 19.21], [-7.57, 11.64, 19.21], [-6.96, 9.08, 19.22], [-2.05, 1.56, 21.5], [-12.31, 1.55, 21.6], [-13.63, 3.63, 21.5], [-8.44, -0.75, 21.44], [-9.72, 1.51, 21.48], [-11.02, 3.68, 21.46], [-5.84, -0.76, 21.48], [-7.1, 1.33, 21.5], [-8.45, 3.56, 21.46], [-3.31, -0.72, 21.46], [-4.51, 1.46, 21.6], [-5.96, 3.51, 21.6], [-7.22, 5.77, 21.48], [6.8, 3.75, 21.5], [-3.46, 3.74, 21.6], [-4.78, 5.82, 21.5], [0.41, 1.44, 21.44], [-0.87, 3.7, 21.48], [-2.17, 5.87, 21.46], [3.01, 1.43, 21.48], [1.75, 3.52, 21.5], [0.4, 5.75, 21.46], [5.54, 1.46, 21.46], [4.34, 3.64, 21.6], [2.89, 5.7, 21.6], [1.63, 7.96, 21.48], [0.48, 10.32, 21.5], [-9.78, 10.31, 21.6], [-11.1, 12.38, 21.5], [-5.91, 8.01, 21.44], [-7.19, 10.26, 21.48], [-8.49, 12.44, 21.46], [-3.31, 8.0, 21.48], [-4.57, 10.09, 21.5], [-5.92, 12.32, 21.46], [-0.78, 8.03, 21.46], [-1.98, 10.21, 21.6], [-3.43, 12.26, 21.6], [-4.69, 14.53, 21.48], [-1.04, 1.06, 12.83], [-4.22, 4.37, 12.83], [-3.57, 1.83, 12.83], [-9.25, 5.85, 12.81], [-6.66, 5.11, 12.74], [-6.12, 2.52, 12.82], [-5.47, 0.01, 12.84], [-8.68, 3.17, 12.78], [-8.04, 0.69, 12.82], [-7.38, -1.83, 12.81], [-11.19, 4.04, 12.84], [-10.58, 1.44, 12.83], [-6.32, 6.56, 14.96], [-3.17, 3.27, 14.96], [-2.54, 0.72, 14.95], [-8.21, 4.72, 14.89], [-5.7, 4.0, 14.93], [-5.06, 1.46, 14.96], [-10.74, 5.46, 14.92], [-7.59, 2.18, 14.95], [-6.96, -0.38, 14.94], [-12.65, 3.63, 14.93], [-10.13, 2.9, 14.93], [-9.49, 0.35, 14.95], [-1.06, 1.07, 17.1], [-4.21, 4.36, 17.11], [-3.59, 1.8, 17.12], [-9.28, 5.81, 17.08], [-6.75, 5.09, 17.09], [-6.12, 2.55, 17.12], [-5.49, -0.02, 17.1], [-8.65, 3.28, 17.07], [-8.02, 0.72, 17.1], [-13.69, 4.73, 17.1], [-11.16, 4.0, 17.08], [-10.54, 1.44, 17.1], [7.82, 3.28, 12.84], [4.61, 6.57, 12.82], [5.29, 4.01, 12.83], [-0.38, 8.01, 12.84], [2.11, 7.25, 12.83], [2.73, 4.7, 12.83], [3.4, 2.19, 12.81], [0.19, 5.42, 12.84], [0.82, 2.88, 12.81], [1.46, 0.37, 12.82], [-2.34, 6.23, 12.84], [-1.71, 3.64, 12.84], [2.53, 8.73, 14.94], [5.68, 5.46, 14.96], [6.32, 2.91, 14.96], [0.63, 6.91, 14.92], [3.16, 6.18, 14.95], [3.79, 3.64, 14.96], [-1.9, 7.66, 14.92], [1.26, 4.36, 14.94], [1.89, 1.81, 14.94], [-3.8, 5.82, 14.95], [-1.28, 5.09, 14.92], [-0.64, 2.54, 14.94], [7.79, 3.26, 17.11], [4.64, 6.55, 17.11], [5.26, 3.99, 17.12], [-0.43, 8.0, 17.08], [2.1, 7.28, 17.1], [2.73, 4.73, 17.11], [3.36, 2.17, 17.1], [0.2, 5.46, 17.08], [0.83, 2.91, 17.1], [-4.84, 6.92, 17.1], [-2.31, 6.19, 17.08], [-1.69, 3.63, 17.1], [1.49, 9.82, 12.82], [-1.72, 13.13, 12.83], [-1.04, 10.57, 12.83], [-6.7, 14.6, 12.83], [-4.2, 13.82, 12.83], [-3.59, 11.26, 12.83], [-2.93, 8.77, 12.82], [-6.14, 12.0, 12.84], [-5.51, 9.45, 12.82], [-4.84, 6.94, 12.82], [-8.66, 12.81, 12.83], [-8.04, 10.23, 12.83], [-3.8, 15.3, 14.94], [-0.65, 12.02, 14.96], [-0.01, 9.47, 14.94], [-5.69, 13.48, 14.92], [-3.16, 12.75, 14.96], [-2.54, 10.21, 14.96], [-8.22, 14.23, 14.92], [-5.06, 10.93, 14.93], [-4.42, 8.38, 14.94], [-10.12, 12.39, 14.94], [-7.6, 11.66, 14.92], [-6.96, 9.11, 14.95], [1.47, 9.83, 17.1], [-1.68, 13.12, 17.12], [-1.06, 10.56, 17.12], [-6.75, 14.57, 17.08], [-4.22, 13.85, 17.1], [-3.6, 11.3, 17.12], [-2.96, 8.74, 17.1], [-6.12, 12.03, 17.08], [-5.49, 9.48, 17.1], [-11.17, 13.49, 17.1], [-8.64, 12.76, 17.08], [-8.01, 10.2, 17.1], [-0.84, 0.69, 0.18], [-10.98, 0.72, 0.23], [-12.25, 2.94, 0.24], [-7.17, -1.47, 0.18], [-8.46, 0.69, 0.18], [-9.73, 2.9, 0.19], [-10.95, 5.1, 0.19], [-5.89, 0.7, 0.22], [-7.21, 2.85, 0.23], [-8.44, 5.05, 0.19], [-3.33, 0.69, 0.23], [-4.65, 2.89, 0.28], [-5.92, 5.07, 0.22], [-14.76, 4.34, 2.27], [-9.71, -0.05, 2.27], [-10.98, 2.15, 2.28], [-12.24, 4.36, 2.28], [-7.19, -0.04, 2.26], [-8.47, 2.14, 2.26], [-9.71, 4.34, 2.26], [-4.64, -0.04, 2.27], [-5.93, 2.14, 2.29], [-7.18, 4.33, 2.26], [-2.11, -0.05, 2.27], [-3.38, 2.14, 2.29], [-4.65, 4.35, 2.29], [-10.98, 3.6, 4.33], [-5.92, -0.78, 4.34], [-7.2, 1.39, 4.32], [-8.46, 3.59, 4.31], [-3.39, -0.78, 4.33], [-4.66, 1.41, 4.34], [-5.92, 3.6, 4.32], [-7.18, 5.78, 4.32], [-2.13, 1.4, 4.34], [-12.24, 1.41, 4.36], [-13.5, 3.61, 4.35], [-8.45, -0.79, 4.35], [-9.72, 1.4, 4.34], [-9.72, 2.85, 6.39], [-11.01, 5.06, 6.37], [-5.94, 0.67, 6.4], [-7.19, 2.83, 6.34], [-8.46, 5.04, 6.37], [-3.41, 0.67, 6.4], [-4.66, 2.86, 6.4], [-5.88, 5.07, 6.34], [-0.87, 0.67, 6.42], [-10.99, 0.65, 6.42], [-12.24, 2.86, 6.42], [-7.18, -1.51, 6.43], [-8.46, 0.66, 6.42], [-8.43, 2.19, 8.47], [-9.75, 4.32, 8.41], [-4.7, -0.09, 8.45], [-5.91, 2.12, 8.47], [-7.08, 4.28, 8.28], [-2.17, -0.08, 8.45], [-3.42, 2.1, 8.49], [-4.6, 4.31, 8.46], [-14.78, 4.32, 8.51], [-9.72, -0.05, 8.52], [-10.97, 2.09, 8.46], [-12.26, 4.32, 8.48], [-7.2, -0.04, 8.52], [-12.19, 1.37, 10.58], [-9.54, 1.5, 10.55], [-13.54, 3.52, 10.57], [-5.98, -0.94, 10.55], [-10.92, 3.51, 10.45], [-3.54, -0.94, 10.45], [-4.69, 1.26, 10.58], [-7.12, 1.5, 10.57], [-2.23, 1.33, 10.56], [-5.66, 3.53, 10.53], [-8.45, -0.75, 10.6], [8.01, 2.88, 0.18], [-2.12, 2.91, 0.22], [-3.4, 5.13, 0.23], [1.68, 0.72, 0.18], [0.39, 2.88, 0.18], [-0.88, 5.09, 0.19], [-2.1, 7.29, 0.19], [2.96, 2.89, 0.22], [1.64, 5.04, 0.23], [0.42, 7.24, 0.19], [5.52, 2.88, 0.24], [4.2, 5.08, 0.28], [2.93, 7.25, 0.22], [-5.91, 6.53, 2.26], [-0.86, 2.14, 2.26], [-2.13, 4.35, 2.27], [-3.38, 6.56, 2.26], [1.66, 2.16, 2.26], [0.38, 4.34, 2.27], [-0.86, 6.53, 2.26], [4.2, 2.16, 2.28], [2.92, 4.34, 2.3], [1.67, 6.52, 2.28], [6.74, 2.13, 2.27], [5.47, 4.33, 2.3], [4.2, 6.54, 2.3], [-2.13, 5.8, 4.32], [2.91, 1.42, 4.33], [1.64, 3.61, 4.34], [0.4, 5.8, 4.32], [5.45, 1.41, 4.33], [4.18, 3.6, 4.35], [2.93, 5.79, 4.36], [1.68, 7.98, 4.35], [6.72, 3.58, 4.35], [-3.4, 3.6, 4.34], [-4.64, 5.81, 4.32], [0.4, 1.41, 4.34], [-0.88, 3.6, 4.33], [-0.87, 5.06, 6.37], [-2.15, 7.26, 6.38], [2.88, 2.88, 6.39], [1.65, 5.07, 6.39], [0.4, 7.26, 6.38], [5.44, 2.84, 6.41], [4.19, 5.04, 6.43], [2.95, 7.25, 6.42], [7.97, 2.83, 6.43], [-2.15, 2.85, 6.4], [-3.38, 5.06, 6.38], [1.65, 0.69, 6.42], [0.37, 2.87, 6.4], [0.39, 4.36, 8.44], [-0.89, 6.53, 8.39], [4.08, 2.16, 8.41], [2.89, 4.36, 8.47], [1.68, 6.57, 8.44], [6.69, 2.04, 8.51], [5.43, 4.25, 8.51], [4.22, 6.48, 8.5], [-5.94, 6.45, 8.52], [-0.91, 2.11, 8.49], [-2.11, 4.28, 8.43], [-3.41, 6.49, 8.46], [1.59, 2.16, 8.49], [1.57, 8.12, 10.54], [-3.23, 3.51, 10.59], [-0.74, 3.6, 10.52], [-4.68, 5.68, 10.57], [2.66, 1.33, 10.55], [-2.08, 5.68, 10.44], [4.98, 1.5, 10.49], [1.66, 3.7, 10.55], [4.05, 3.68, 10.59], [0.42, 5.94, 10.43], [6.63, 3.36, 10.6], [2.9, 5.9, 10.58], [0.28, 1.38, 10.6], [1.69, 9.44, 0.18], [-8.45, 9.48, 0.22], [-9.72, 11.7, 0.24], [-4.64, 7.29, 0.18], [-5.93, 9.45, 0.18], [-7.2, 11.66, 0.19], [-8.42, 13.86, 0.19], [-3.36, 9.46, 0.22], [-4.68, 11.61, 0.24], [-5.9, 13.81, 0.19], [-0.8, 9.45, 0.24], [-2.12, 11.65, 0.28], [-3.39, 13.82, 0.22], [-12.22, 13.1, 2.27], [-7.19, 8.7, 2.26], [-8.45, 10.91, 2.28], [-9.71, 13.12, 2.27], [-4.66, 8.73, 2.26], [-5.94, 10.9, 2.27], [-7.18, 13.1, 2.26], [-2.12, 8.73, 2.28], [-3.4, 10.91, 2.3], [-4.65, 13.09, 2.28], [0.42, 8.71, 2.28], [-0.86, 10.9, 2.31], [-2.12, 13.11, 2.3], [-8.45, 12.36, 4.33], [-3.4, 8.0, 4.34], [-4.68, 10.17, 4.34], [-5.93, 12.35, 4.32], [-0.86, 7.98, 4.33], [-2.14, 10.17, 4.36], [-3.4, 12.36, 4.36], [-4.65, 14.55, 4.34], [0.4, 10.16, 4.35], [-9.71, 10.16, 4.36], [-10.97, 12.36, 4.35], [-5.93, 7.97, 4.34], [-7.2, 10.15, 4.33], [-7.2, 11.59, 6.37], [-8.46, 13.8, 6.38], [-3.44, 9.44, 6.42], [-4.68, 11.62, 6.4], [-5.92, 13.8, 6.38], [-0.89, 9.43, 6.41], [-2.14, 11.62, 6.42], [-3.38, 13.82, 6.41], [1.67, 9.43, 6.43], [-8.46, 9.39, 6.41], [-9.71, 11.61, 6.41], [-4.67, 7.24, 6.41], [-5.95, 9.4, 6.42], [-5.93, 10.84, 8.44], [-7.2, 13.03, 8.39], [-2.21, 8.71, 8.45], [-3.42, 10.9, 8.48], [-4.64, 13.09, 8.43], [0.36, 8.72, 8.47], [-0.9, 10.88, 8.49], [-2.12, 13.07, 8.49], [-12.22, 13.09, 8.52], [-7.23, 8.6, 8.51], [-8.44, 10.79, 8.44], [-9.7, 13.04, 8.47], [-4.72, 8.66, 8.52], [-4.78, 14.58, 10.52], [-9.63, 10.02, 10.6], [-7.06, 10.02, 10.53], [-10.96, 12.28, 10.56], [-3.49, 7.83, 10.55], [-8.37, 12.13, 10.47], [-1.03, 7.97, 10.46], [-4.61, 10.16, 10.56], [-2.2, 10.14, 10.58], [-5.87, 12.35, 10.41], [0.34, 10.21, 10.57], [-3.39, 12.4, 10.57], [-5.99, 7.82, 10.61], [-8.11, 4.42, 10.64]], "top_of_the_easiest_route_A": [[-15.15, 4.38, 19.22], [-3.14, 3.22, 19.2], [-2.56, 0.69, 19.21], [-8.22, 4.76, 19.21], [-5.67, 4.04, 19.2], [-5.11, 1.44, 19.2], [-10.78, 5.44, 19.21], [-7.6, 2.21, 19.21], [-6.98, -0.37, 19.22], [-12.61, 3.62, 19.21], [-10.09, 2.89, 19.21], [-9.49, 0.32, 19.22], [-6.3, 6.56, 19.22], [5.71, 5.42, 19.2], [6.29, 2.88, 19.21], [0.62, 6.95, 19.21], [3.18, 6.23, 19.2], [3.74, 3.63, 19.2], [-1.93, 7.63, 19.21], [1.25, 4.4, 19.21], [1.86, 1.82, 19.22], [-3.76, 5.81, 19.21], [-1.25, 5.08, 19.21], [-0.64, 2.51, 19.22], [-12.62, 13.13, 19.22], [-0.62, 11.98, 19.2], [-0.04, 9.44, 19.21], [-5.7, 13.52, 19.21], [-3.14, 12.8, 19.2], [-2.58, 10.2, 19.2], [-8.25, 14.2, 19.21], [-5.07, 10.97, 19.21], [-4.46, 8.39, 19.22], [-10.09, 12.38, 19.21], [-7.57, 11.64, 19.21], [-6.96, 9.08, 19.22], [-2.05, 1.56, 21.5], [-12.31, 1.55, 21.6], [-13.63, 3.63, 21.5], [-8.44, -0.75, 21.44], [-9.72, 1.51, 21.48], [-11.02, 3.68, 21.46], [-5.84, -0.76, 21.48], [-7.1, 1.33, 21.5], [-8.45, 3.56, 21.46], [-3.31, -0.72, 21.46], [-4.51, 1.46, 21.6], [-5.96, 3.51, 21.6], [-7.22, 5.77, 21.48], [6.8, 3.75, 21.5], [-3.46, 3.74, 21.6], [-4.78, 5.82, 21.5], [0.41, 1.44, 21.44], [-0.87, 3.7, 21.48], [-2.17, 5.87, 21.46], [3.01, 1.43, 21.48], [1.75, 3.52, 21.5], [0.4, 5.75, 21.46], [5.54, 1.46, 21.46], [4.34, 3.64, 21.6], [2.89, 5.7, 21.6], [1.63, 7.96, 21.48], [0.48, 10.32, 21.5], [-9.78, 10.31, 21.6], [-11.1, 12.38, 21.5], [-5.91, 8.01, 21.44], [-7.19, 10.26, 21.48], [-8.49, 12.44, 21.46], [-3.31, 8.0, 21.48], [-4.57, 10.09, 21.5], [-5.92, 12.32, 21.46], [-0.78, 8.03, 21.46], [-1.98, 10.21, 21.6], [-3.43, 12.26, 21.6], [-4.69, 14.53, 21.48], [-1.03, 1.08, 12.83], [-4.24, 4.38, 12.83], [-3.57, 1.84, 12.84], [-9.23, 5.85, 12.83], [-6.73, 5.07, 12.82], [-6.13, 2.51, 12.84], [-5.48, 0.02, 12.83], [-8.67, 3.26, 12.84], [-8.04, 0.71, 12.82], [-7.38, -1.81, 12.82], [-11.21, 4.05, 12.81], [-10.53, 1.48, 12.85], [-6.32, 6.56, 14.93], [-3.17, 3.28, 14.97], [-2.54, 0.73, 14.96], [-8.22, 4.73, 14.91], [-5.69, 4.0, 14.95], [-5.07, 1.46, 14.96], [-10.75, 5.48, 14.92], [-7.6, 2.18, 14.94], [-6.96, -0.37, 14.95], [-12.65, 3.64, 14.97], [-10.14, 2.92, 14.94], [-9.5, 0.35, 14.97], [-1.06, 1.08, 17.1], [-4.21, 4.37, 17.11], [-3.6, 1.81, 17.12], [-9.28, 5.82, 17.07], [-6.75, 5.1, 17.1], [-6.12, 2.55, 17.11], [-5.49, -0.01, 17.1], [-8.65, 3.28, 17.08], [-8.02, 0.72, 17.1], [-13.7, 4.74, 17.1], [-11.16, 4.01, 17.08], [-10.54, 1.45, 17.1], [7.82, 3.28, 12.8], [4.61, 6.56, 12.83], [5.29, 4.02, 12.82], [-0.38, 8.03, 12.84], [2.12, 7.26, 12.84], [2.72, 4.7, 12.83], [3.37, 2.21, 12.83], [0.18, 5.44, 12.84], [0.8, 2.9, 12.82], [1.47, 0.39, 12.83], [-2.34, 6.25, 12.83], [-1.73, 3.67, 12.83], [2.52, 8.75, 14.93], [5.68, 5.46, 14.95], [6.32, 2.92, 14.93], [0.63, 6.92, 14.92], [3.16, 6.19, 14.95], [3.79, 3.65, 14.96], [-1.9, 7.67, 14.94], [1.26, 4.37, 14.94], [1.89, 1.82, 14.95], [-3.8, 5.83, 14.94], [-1.28, 5.1, 14.93], [-0.65, 2.55, 14.95], [7.79, 3.27, 17.09], [4.64, 6.56, 17.11], [5.26, 3.99, 17.11], [-0.43, 8.01, 17.08], [2.1, 7.29, 17.1], [2.73, 4.74, 17.11], [3.36, 2.18, 17.1], [0.2, 5.47, 17.08], [0.83, 2.92, 17.1], [-4.85, 6.92, 17.09], [-2.32, 6.19, 17.08], [-1.69, 3.64, 17.1], [1.48, 9.85, 12.81], [-1.75, 13.17, 12.85], [-1.06, 10.54, 12.82], [-6.73, 14.63, 12.84], [-4.22, 13.84, 12.86], [-3.6, 11.28, 12.79], [-2.94, 8.76, 12.85], [-6.16, 12.08, 12.82], [-5.48, 9.5, 12.73], [-4.85, 6.95, 12.81], [-8.68, 12.82, 12.82], [-8.04, 10.25, 12.8], [-3.79, 15.32, 14.96], [-0.65, 12.03, 14.95], [-0.0, 9.48, 14.96], [-5.7, 13.5, 14.92], [-3.17, 12.74, 14.97], [-2.55, 10.22, 14.97], [-8.23, 14.24, 14.92], [-5.08, 10.94, 14.9], [-4.44, 8.4, 14.93], [-10.12, 12.4, 14.94], [-7.6, 11.67, 14.92], [-6.95, 9.12, 14.9], [1.46, 9.83, 17.11], [-1.68, 13.12, 17.12], [-1.07, 10.56, 17.12], [-6.75, 14.58, 17.08], [-4.22, 13.86, 17.1], [-3.6, 11.31, 17.12], [-2.96, 8.74, 17.1], [-6.12, 12.04, 17.07], [-5.49, 9.48, 17.09], [-11.17, 13.49, 17.1], [-8.64, 12.76, 17.07], [-8.01, 10.2, 17.09], [-0.83, 0.66, 0.18], [-10.97, 0.7, 0.22], [-12.24, 2.92, 0.24], [-7.16, -1.49, 0.18], [-8.45, 0.67, 0.18], [-9.72, 2.88, 0.19], [-10.94, 5.08, 0.19], [-5.88, 0.67, 0.22], [-7.2, 2.82, 0.23], [-8.42, 5.03, 0.19], [-3.33, 0.67, 0.23], [-4.64, 2.87, 0.28], [-5.91, 5.04, 0.22], [-14.74, 4.3, 2.27], [-9.69, -0.1, 2.26], [-10.96, 2.11, 2.28], [-12.22, 4.32, 2.28], [-7.17, -0.08, 2.27], [-8.45, 2.09, 2.27], [-9.69, 4.29, 2.26], [-4.63, -0.08, 2.28], [-5.91, 2.1, 2.3], [-7.16, 4.28, 2.26], [-2.09, -0.1, 2.27], [-3.37, 2.1, 2.3], [-4.64, 4.31, 2.3], [-10.96, 3.54, 4.33], [-5.9, -0.83, 4.35], [-7.18, 1.34, 4.35], [-8.42, 3.53, 4.3], [-3.37, -0.84, 4.34], [-4.64, 1.35, 4.35], [-5.9, 3.54, 4.34], [-7.15, 5.72, 4.31], [-2.11, 1.34, 4.34], [-12.22, 1.34, 4.35], [-13.48, 3.54, 4.35], [-8.43, -0.85, 4.35], [-9.7, 1.33, 4.33], [-9.67, 2.77, 6.35], [-10.95, 4.97, 6.38], [-5.91, 0.59, 6.43], [-7.15, 2.78, 6.39], [-8.4, 4.97, 6.35], [-3.38, 0.59, 6.4], [-4.63, 2.78, 6.42], [-5.86, 4.98, 6.38], [-0.84, 0.58, 6.41], [-10.96, 0.56, 6.41], [-12.21, 2.78, 6.4], [-7.15, -1.6, 6.43], [-8.44, 0.57, 6.44], [-8.38, 2.02, 8.45], [-9.63, 4.21, 8.37], [-4.66, -0.19, 8.47], [-5.87, 2.04, 8.49], [-7.09, 4.25, 8.4], [-2.14, -0.17, 8.45], [-3.38, 2.01, 8.48], [-4.58, 4.22, 8.48], [-14.75, 4.21, 8.51], [-9.75, -0.2, 8.57], [-10.89, 2.02, 8.39], [-12.18, 4.19, 8.48], [-7.17, -0.18, 8.52], [-7.23, 5.76, 10.48], [-9.41, 1.32, 10.57], [-13.44, 3.55, 10.57], [-5.88, -1.06, 10.57], [-10.7, 3.44, 10.45], [-3.42, -1.07, 10.45], [-6.99, 1.27, 10.58], [-4.61, 1.2, 10.57], [-8.24, 3.55, 10.42], [-2.16, 1.26, 10.56], [-5.82, 3.54, 10.55], [-8.42, -0.91, 10.6], [8.02, 2.86, 0.17], [-2.12, 2.89, 0.22], [-3.39, 5.11, 0.24], [1.69, 0.7, 0.18], [0.4, 2.86, 0.18], [-0.87, 5.07, 0.19], [-2.09, 7.27, 0.19], [2.96, 2.86, 0.22], [1.65, 5.02, 0.23], [0.43, 7.22, 0.19], [5.52, 2.86, 0.23], [4.21, 5.06, 0.28], [2.94, 7.23, 0.22], [-5.89, 6.49, 2.26], [-0.85, 2.1, 2.26], [-2.12, 4.3, 2.28], [-3.37, 6.52, 2.28], [1.68, 2.11, 2.26], [0.4, 4.28, 2.27], [-0.84, 6.48, 2.25], [4.22, 2.11, 2.28], [2.94, 4.29, 2.3], [1.69, 6.48, 2.27], [6.76, 2.09, 2.26], [5.48, 4.29, 2.29], [4.21, 6.5, 2.3], [-2.1, 5.73, 4.33], [2.94, 1.35, 4.34], [1.68, 3.53, 4.34], [0.42, 5.72, 4.32], [5.48, 1.34, 4.32], [4.21, 3.54, 4.35], [2.95, 5.73, 4.34], [1.7, 7.91, 4.33], [6.75, 3.52, 4.32], [-3.37, 3.54, 4.35], [-4.62, 5.74, 4.34], [0.42, 1.34, 4.34], [-0.85, 3.52, 4.33], [-0.84, 4.95, 6.37], [-2.1, 7.17, 6.4], [2.93, 2.78, 6.41], [1.69, 4.96, 6.39], [0.43, 7.15, 6.37], [5.47, 2.77, 6.38], [4.21, 4.97, 6.41], [2.97, 7.17, 6.4], [8.02, 2.76, 6.37], [-2.11, 2.76, 6.4], [-3.35, 4.97, 6.41], [1.69, 0.58, 6.43], [0.42, 2.76, 6.41], [0.44, 4.19, 8.44], [-0.85, 6.36, 8.4], [4.18, 2.03, 8.44], [2.95, 4.23, 8.48], [1.72, 6.42, 8.41], [6.74, 2.02, 8.4], [5.46, 4.2, 8.47], [4.24, 6.4, 8.48], [-5.86, 6.41, 8.47], [-0.84, 1.99, 8.49], [-2.08, 4.16, 8.45], [-3.35, 6.4, 8.49], [1.68, 2.01, 8.51], [1.65, 7.88, 10.47], [-3.32, 3.4, 10.59], [-0.7, 3.44, 10.54], [-4.64, 5.61, 10.56], [2.96, 1.22, 10.55], [-2.06, 5.47, 10.49], [5.42, 1.27, 10.41], [1.77, 3.52, 10.56], [4.17, 3.46, 10.57], [0.49, 5.71, 10.4], [6.65, 3.44, 10.54], [2.99, 5.75, 10.56], [0.43, 1.3, 10.6], [1.7, 9.42, 0.18], [-8.44, 9.46, 0.22], [-9.71, 11.68, 0.24], [-4.63, 7.27, 0.18], [-5.92, 9.43, 0.18], [-7.19, 11.64, 0.2], [-8.41, 13.84, 0.2], [-3.35, 9.44, 0.22], [-4.67, 11.59, 0.24], [-5.89, 13.79, 0.19], [-0.8, 9.43, 0.23], [-2.11, 11.63, 0.28], [-3.38, 13.8, 0.22], [-12.21, 13.06, 2.27], [-7.17, 8.66, 2.25], [-8.44, 10.87, 2.28], [-9.69, 13.08, 2.28], [-4.64, 8.69, 2.26], [-5.92, 10.86, 2.27], [-7.16, 13.05, 2.26], [-2.1, 8.68, 2.28], [-3.38, 10.86, 2.3], [-4.64, 13.04, 2.28], [0.44, 8.66, 2.27], [-0.84, 10.86, 2.3], [-2.11, 13.06, 2.3], [-8.43, 12.3, 4.33], [-3.37, 7.94, 4.35], [-4.64, 10.11, 4.35], [-5.9, 12.29, 4.33], [-0.84, 7.91, 4.31], [-2.11, 10.11, 4.36], [-3.37, 12.3, 4.36], [-4.63, 14.48, 4.33], [0.43, 10.09, 4.34], [-9.69, 10.1, 4.35], [-10.95, 12.3, 4.35], [-5.89, 7.91, 4.32], [-7.17, 10.09, 4.32], [-7.18, 11.52, 6.36], [-8.43, 13.72, 6.4], [-3.38, 9.38, 6.45], [-4.64, 11.55, 6.42], [-5.9, 13.72, 6.4], [-0.86, 9.32, 6.37], [-2.12, 11.54, 6.41], [-3.38, 13.74, 6.41], [1.69, 9.34, 6.43], [-8.43, 9.32, 6.39], [-9.69, 11.53, 6.41], [-4.61, 7.17, 6.42], [-5.9, 9.32, 6.38], [-5.95, 10.72, 8.38], [-7.14, 12.91, 8.43], [-2.16, 8.6, 8.48], [-3.44, 10.84, 8.57], [-4.67, 12.97, 8.52], [0.38, 8.55, 8.43], [-0.9, 10.72, 8.43], [-2.1, 12.99, 8.44], [-12.19, 12.98, 8.49], [-7.17, 8.53, 8.45], [-8.43, 10.72, 8.45], [-9.65, 12.93, 8.5], [-4.64, 8.62, 8.55], [-4.75, 14.5, 10.52], [-9.65, 10.0, 10.58], [-7.08, 9.85, 10.5], [-10.92, 12.2, 10.57], [-3.46, 7.71, 10.59], [-8.18, 12.01, 10.52], [-1.04, 7.69, 10.47], [-5.39, 11.51, 10.54], [-2.39, 9.98, 10.61], [0.23, 9.77, 10.57], [-3.31, 12.49, 10.59], [-5.89, 7.81, 10.58], [-12.09, 1.21, 10.67]]}, "run_times": ["search for forms and paths on the learned potential PET-MAD, 8 runs (107 to 417 atoms): 2 to 3,317 s each on 8 vCPUs (AMD EPYC, Intel Xeon).", "search for forms and paths on the learned potential PET-MAD, 2 runs (416 to 418 atoms): 4,288 to 14,645 s each on 60 vCPUs (AMD EPYC).", "force constants on the learned potential PET-MAD, from which DFT's optimiser starts, 13 runs (416 to 417 atoms): 109 to 292 s each on 32 vCPUs (AMD EPYC, Intel Xeon).", "r²SCAN relaxations of forms, paths and saddles in the DFT code, 15 runs (416 to 417 atoms): 59 to 184 s each on one H100.", "search for forms and paths on the learned potential PET-MAD, 5 runs (416 to 417 atoms): 3 to 925 s each on 32 vCPUs (AMD EPYC, Intel Xeon).", "r²SCAN single point, with a search for lower electronic states, in the DFT code, 18 runs (107 to 417 atoms): 33 to 313 s each on one H100.", "PBEsol stresses of the perfect crystal, for its lattice, in the DFT code (1 atoms): 4 s on 16 vCPUs (AMD EPYC).", "PBEsol single point, with a search for lower electronic states, in the DFT code, 7 runs (416 to 417 atoms): 60 to 87 s each on one H100.", "RPBE stresses of the perfect crystal, for its lattice, in the DFT code (1 atoms): 5 s on 16 vCPUs (AMD EPYC).", "RPBE single point, with a search for lower electronic states, in the DFT code, 7 runs (416 to 417 atoms): 79 to 99 s each on one H100.", "r²SCAN relaxations of forms, paths and saddles in the DFT code, 5 runs (107 to 108 atoms): 156 to 443 s each on 8 vCPUs (AMD EPYC 9755).", "PBEsol single point, with a search for lower electronic states, in the DFT code, 4 runs (107 to 108 atoms): 311 to 635 s each on 8 vCPUs (AMD EPYC, AMD EPYC 9755).", "RPBE single point, with a search for lower electronic states, in the DFT code, 4 runs (107 to 108 atoms): 339 to 727 s each on 8 vCPUs (AMD EPYC, AMD EPYC 9755).", "r²SCAN single point, with a search for lower electronic states, in the DFT code (108 atoms): 371 s on 16 vCPUs (AMD EPYC)."]}